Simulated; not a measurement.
{"subject": "Diffusion of one Zr adatom on Cu(100)", "series": ["Adatoms on Cu(100), in which the adatom changes", "Zr adatoms on metals' fcc (100) faces, in which the substrate's metal changes"], "substrate": "The cell has Cu₈₀ and one adatom, in 10.07 × 10.07 Å at 90°, and is 22.6 Å high. It was cut from the fcc crystal (a = 3.561 Å in r²SCAN+rVV10), with close-packed rows along x, and its lowest 32 atoms are held. The clean slab was relaxed in each semilocal method, also from one random shake, which found nothing lower by over 0.02 eV. No other reconstruction was tried, whatever the real face does.", "method": {"r²SCAN+rVV10": "Plane-wave PAW in the DFT code, with a cutoff of 450 eV (the middle of a smooth one), 3 × 3 k-points centred on Γ, Gaussian smearing of 0.15 eV extrapolated to zero, and a dipole correction. Spin is collinear, with a free moment. Each site and saddle is converged to 0.03 eV/Å on DFT's own forces, and each saddle's DFT curvature along its path is negative or nearly zero, unless a doubt says otherwise. Forces had an SCF tolerance of 1e-6 eV an atom, which is looser than the default. Each energy had the default, and the program's search for lower electronic states.", "PBEsol": "Converged in the same way at its own lattice constant (+0.1%), with a cutoff of 420 eV. Its points began at r²SCAN+rVV10's, and it had no search of its own for other sites or paths.", "RPBE": "Converged in the same way at its own lattice constant (+3.2%), with a cutoff of 420 eV. Its points began at r²SCAN+rVV10's, and it had no search of its own for other sites or paths.", "search": "The learned potential PET-MAD-S v1.6.0, corrected to this case's 15 r²SCAN+rVV10 points, proposed the structures. From 5 unlike places it found 1 site and traced 1 path between sites, and 2 exchanges with one surface atom, of which DFT followed the lowest if it came within about 0.6 eV of the hops. Every energy here is DFT's, but which sites a saddle joins, and the stability of each point in other directions, rest on that corrected potential.", "left_out": "The energies have no zero-point or thermal part, and no spin–orbit coupling. The cell is neutral, and the surface has no defects but those named."}, "known_errors": ["Against 87 measured barriers on flat faces, mostly of metals, r²SCAN+rVV10's median error is 26% (0.08 eV), more often too high than too low, which misses our mark of 20%. Between cases that share an adatom or a substrate and differ by over 0.1 eV, it has the right order in 169 of 186 pairs, with a mean error of 47% of the mean difference. The measurements have errors too, and those of different laboratories sometimes differ severalfold. On the 67 that all three have, the median errors are 25% in r²SCAN+rVV10, 26% in PBEsol and 19% in RPBE.", "Against 26 measured adsorption energies of metal atoms, nearly all on metals, r²SCAN+rVV10's median error is 26% (0.53 eV; always guessing the measured median gives 15%), and it binds too strongly in 21. That misses our mark of 10%.", "A harder search from other starts, begun on another potential, was made for 24 random cases of this sort. It changed none of 31 barriers by over 0.03 eV, and 2 more had a value in only one of the searches. Rearranged structures are only met by chance, and it met one over 0.1 eV below the usual search's lowest in 1 of those cases. In one its lowest site was 1.6 eV (20%) higher.", "In 15 random cases on flat metals, two more layers with a finer k-mesh and more vacuum changed barriers by a mean of 0.01 eV (2% of their mean size) and at most 0.03 eV, and adsorption energies by a mean of 0.04 eV (1% or less of their mean size) and at most 0.14 eV. In 1 case the larger cell gave no barrier. In one more the two cells' lowest sites were unlike structures, 2.8 eV apart.", "In 11 random cases on flat metals, a wider cell changed barriers by a mean of 0.01 eV (3% of their mean size) and at most 0.07 eV, and adsorption energies by a mean of 0.04 eV (1% of their mean size) and at most 0.11 eV. In one more the two cells' lowest sites were unlike structures, 1.1 eV apart."], "meanings": "An adsorption energy is from the clean slab and the free atom, and is negative where the atom binds. A barrier for hopping is the highest saddle on the lowest route that was found from the adatom's lowest site to a copy of it, less that site's energy. A structure counts as rearranged, and not as a site, if an atom of the slab has left its place, or if the adatom lies over 2 Å below where it would touch the slab from above (by covalent radii). In an exchange the adatom takes a surface atom's place, and that atom becomes the adatom. Its barrier also counts from the lowest site.", "energies_eV": {"barrier for hopping, in the easiest direction": {"r²SCAN+rVV10": 0.481, "PBEsol": 0.488, "RPBE": 0.436}, "barrier for exchange with a surface atom": {"r²SCAN+rVV10": 0.737, "PBEsol": 0.672, "RPBE": 0.494}, "adsorption energy": {"r²SCAN+rVV10": -4.338, "PBEsol": -5.12, "RPBE": -3.815}, "energy after an exchange, from the adatom's lowest site": {"r²SCAN+rVV10": -0.964}}, "agreement_between_methods": ["The barrier for hopping spans 0.052 eV among these 3 methods, or 11% of their mean size.", "The adsorption energy spans 1.305 eV among these 3 methods, or 29% of their mean size.", "Of the easiest hop and exchange, the easiest hop is lower in r²SCAN+rVV10, PBEsol and RPBE.", "They agree on the sign of each energy that more than one of them gives."], "rates_per_second": {"about": "At 25, 100, 250 and 400 °C, for crossing one copy of that saddle from the site that its barrier counts from, by transition-state theory with no tunnelling or recrossing. Every method takes r²SCAN+rVV10's prefactors, which treat the adatom alone, on a held slab, as a quantum harmonic oscillator. The prefactors haven't been checked against measurements, and an error of 0.1 eV in a barrier changes a rate 49-fold at 25 °C and 5.6-fold at 400 °C.", "hopping, in the easiest direction": {"prefactor": "2.9e12, 2.9e12, 2.9e12, 2.9e12 (from vibrations of 3.1, 3.1 and 4.9 THz at the site, and 3.4 and 4.9 THz across the saddle)", "r²SCAN+rVV10": "2.2e4, 9.4e5, 6.8e7, 7.3e8", "PBEsol": "1.7e4, 7.5e5, 5.8e7, 6.5e8", "RPBE": "1.3e5, 3.8e6, 1.8e8, 1.6e9", "fastest_over_slowest": "7.6, 5, 3.2, 2.5"}, "exchange with a surface atom": {"prefactor": "2.9e12, 2.9e12, 2.9e12, 2.9e12 (assumed to be that for hopping in the easiest direction, so these rates may be tenfold off or more)", "r²SCAN+rVV10": "1.0e0, 3.3e2, 2.3e5, 8.9e6", "PBEsol": "1.3e1, 2.5e3, 9.8e5, 2.7e7", "RPBE": "1.3e4, 6.2e5, 5.1e7, 5.9e8", "fastest_over_slowest": "1.3e4, 1.9e3, 2.2e2, 66"}}, "routes_in_r²SCAN+rVV10": {"barrier for hopping, in the easiest direction": "Routes of this height span the whole plane. On the corrected potential one of them has 1 move, of 2.5 Å, and advances by (2.5, 0.0) Å.", "barrier for exchange with a surface atom": "On the corrected potential the Cu atom that is pushed out ends 3.9 Å from where the adatom was."}, "sites_and_saddles_in_r²SCAN+rVV10": {"lowest site": {"place": "a fourfold hollow", "nearest_neighbours_A": "4 Cu at 2.54", "height_over_the_clean_slab's_outermost_atom_A": 1.77, "most_displaced_atom_of_the_slab": "Cu, by 0.07 Å", "adatom's_Bader_charge_e": 1.09, "adatom's_Hirshfeld_moment_muB": 0.92, "cell's_moment_muB": 1.35, "change_in_the_work_function_eV": -1.01, "atoms_around_the_adatom_A": "Zr 0.00 0.00 0.00; Cu -1.30 -1.30 -1.75; Cu -1.30 1.31 -1.75; Cu 1.31 -1.30 -1.75; Cu 1.31 1.31 -1.75; Cu 0.00 0.00 -3.48"}, "saddle of the hop": {"energy_over_the_lowest_site_eV": 0.481, "place": "a bridge", "nearest_neighbours_A": "2 Cu at 2.40", "height_over_the_clean_slab's_outermost_atom_A": 1.78, "most_displaced_atom_of_the_slab": "Cu, by 0.23 Å", "adatom's_Bader_charge_e": 1.07, "adatom's_Hirshfeld_moment_muB": 1.14, "cell's_moment_muB": 1.5, "change_in_the_work_function_eV": -0.92, "adatom's_rough_share_of_the_motion_along_the_path": 0.92, "atoms_around_the_adatom_A": "Zr 0.00 0.00 0.00; Cu 1.42 0.00 -1.94; Cu -1.42 0.00 -1.94; Cu 1.24 -2.44 -1.68; Cu -1.24 -2.44 -1.68; Cu 1.24 2.44 -1.68; Cu -1.24 2.44 -1.68; Cu 0.00 -1.27 -3.54; Cu 0.00 1.27 -3.54; Cu 3.80 0.00 -1.78"}, "saddle of the exchange": {"energy_over_the_lowest_site_eV": 0.737, "nearest_neighbours_A": "3 Cu at 2.46, 1 Cu at 2.65", "height_over_the_clean_slab's_outermost_atom_A": 1.33, "most_displaced_atom_of_the_slab": "Cu, by 1.35 Å, with its neighbours 2 Cu at 2.25, 1 Zr at 2.46, 1 Cu at 2.49, 1 Cu at 2.50 Å", "adatom's_Bader_charge_e": 1.3, "adatom's_Hirshfeld_moment_muB": 0.0, "change_in_the_work_function_eV": -0.67, "adatom's_rough_share_of_the_motion_along_the_path": 0.21, "atoms_around_the_adatom_A": "Zr 0.00 0.00 0.00; Cu -1.69 -1.68 -0.59; Cu 1.78 -0.98 -1.38; Cu -0.98 1.78 -1.38; Cu 1.63 1.63 -1.30; Cu 0.32 0.32 -2.95; Cu 0.35 -2.15 -3.00; Cu -2.15 0.35 -3.00; Cu -0.75 -3.61 -1.29; Cu -3.61 -0.75 -1.29; Cu 1.69 -3.42 -1.32; Cu -3.42 1.69 -1.32"}, "end of the exchange": {"energy_over_the_lowest_site_eV": -0.964, "nearest_neighbours_A": "1 Cu at 2.62, 2 Cu at 2.63, 2 Cu at 2.69, 1 Cu at 2.73, 1 Cu at 2.76, 1 Cu at 2.77, 1 Cu at 2.86", "height_over_the_clean_slab's_outermost_atom_A": 0.43, "most_displaced_atom_of_the_slab": "Cu, by 2.76 Å, with its neighbours 1 Cu at 2.35, 2 Cu at 2.47, 1 Zr at 2.62 Å", "place": "in the place of the atom that it pushed out", "adatom's_Bader_charge_e": 1.53, "adatom's_Hirshfeld_moment_muB": 0.0, "change_in_the_work_function_eV": -0.22, "atoms_around_the_adatom_A": "Zr 0.00 0.00 0.00; Cu -1.59 -1.59 1.34; Cu 2.58 -0.10 -0.46; Cu -0.10 2.59 -0.46; Cu -0.15 -2.67 -0.35; Cu -2.67 -0.15 -0.35; Cu 1.17 1.17 -2.17; Cu 1.14 -1.34 -2.13; Cu -1.34 1.14 -2.13; Cu -1.34 -1.34 -2.15; Cu 2.38 2.38 -0.41; Cu 2.36 -2.58 -0.41; Cu -2.58 2.36 -0.41; Cu -2.68 -2.68 -0.44; Cu -0.09 -0.09 -3.95"}}, "clean_surface": {"work_function_eV": {"r²SCAN+rVV10": 4.6, "PBEsol": 4.63, "RPBE": 4.31}, "top_layer's_d_band_centre_from_the_Fermi_level_eV": {"r²SCAN+rVV10": {"Cu": -2.51}}}, "free_atom": {"moment_muB": {"r²SCAN+rVV10": 4.0, "PBEsol": 4.0, "RPBE": 2.0}, "note": "Each is that method's lowest state, while the real atom has 2 unpaired electrons (by ASE's table)."}, "run_times": ["r²SCAN+rVV10 relaxation of a bulk metal in the DFT code (1 atoms): 8 s on 8 vCPUs (AMD EPYC).", "r²SCAN+rVV10 relaxation of a clean slab (80 atoms): 375 s on 16 vCPUs (AMD EPYC).", "search for sites and paths on the learned potential PET-MAD-S v1.6.0 (81 atoms): 126 s on 8 vCPUs (Intel Xeon).", "r²SCAN+rVV10 single points that steer the search in the DFT code, 3 runs (81 atoms): 205 to 292 s each on 16 vCPUs (Intel Xeon).", "search for sites and paths on the learned potential PET-MAD-S v1.6.0, corrected to the DFT points so far, 2 runs (81 atoms): 277 to 381 s each on 8 vCPUs (AMD EPYC).", "r²SCAN+rVV10 points that settle a minimum, and its search for lower states, in the DFT code, 2 runs (81 atoms): 467 to 913 s each on 16 vCPUs (AMD EPYC, Intel Xeon).", "r²SCAN+rVV10 points that settle a saddle, and its search for lower states, in the DFT code, 2 runs (81 atoms): 647 to 1,407 s each on 16 vCPUs (AMD EPYC).", "r²SCAN+rVV10 single point of a clean slab, with the search for lower states, in the DFT code (80 atoms): 395 s on 16 vCPUs (AMD EPYC).", "r²SCAN+rVV10 states of a free atom in the DFT code (1 atoms): 291 s on 8 vCPUs (AMD EPYC).", "r²SCAN+rVV10 single points for the adatom's vibrations in the DFT code, 2 runs (81 atoms): 1,058 to 1,407 s each on 16 vCPUs (AMD EPYC 9755).", "PBEsol relaxation of a bulk metal in the DFT code (1 atoms): 7 s on 8 vCPUs (AMD EPYC).", "PBEsol relaxation of a clean slab, 2 runs (80 atoms): 21 to 191 s each on 16 vCPUs (AMD EPYC).", "PBEsol single point of a clean slab, with the search for lower states, in the DFT code (80 atoms): 195 s on 16 vCPUs (AMD EPYC).", "PBEsol states of a free atom in the DFT code (1 atoms): 100 s on 8 vCPUs (AMD EPYC).", "PBEsol points that settle a minimum, and its search for lower states, in the DFT code (81 atoms): 474 s on 16 vCPUs (AMD EPYC).", "PBEsol points that settle a saddle, and its search for lower states, in the DFT code, 2 runs (81 atoms): 772 to 1,039 s each on 16 vCPUs (AMD EPYC, Intel Xeon).", "RPBE relaxation of a bulk metal in the DFT code (1 atoms): 6 s on 8 vCPUs (AMD EPYC).", "RPBE relaxation of a clean slab, 2 runs (80 atoms): 19 to 221 s each on 16 vCPUs (AMD EPYC).", "RPBE single point of a clean slab, with the search for lower states, in the DFT code (80 atoms): 235 s on 16 vCPUs (AMD EPYC).", "RPBE states of a free atom in the DFT code (1 atoms): 22 s on 8 vCPUs (AMD EPYC).", "RPBE points that settle a minimum, and its search for lower states, in the DFT code (81 atoms): 377 s on 16 vCPUs (AMD EPYC).", "RPBE points that settle a saddle, and its search for lower states, in the DFT code, 2 runs (81 atoms): 1,191 to 1,468 s each on 16 vCPUs (Intel Xeon)."]}